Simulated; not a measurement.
{"formula": "HgCdOSe", "space_group": "Pca2_1", "property": "orbital make-up of the electronic states", "method": {"name": "r²SCAN, with Löwdin's projections of the states", "program": "our DFT code", "known_error": "In our tests on 61 crystals, our DFT code and VASP agreed within 0.05 eV on a centre and 1 point on a share nine times in ten, but another choice of orbitals often changes a share by 10 to 60% of itself, and typically moves a centre by 0.1 eV, or by 0.3 for an early metal's d and 0.7 for a metal's p."}, "notes": ["Our DFT code projects the states on free atoms' orbitals, made orthogonal by Löwdin's method, and our own script averages over energy, so counts and shares are approximate.", "A shell's centre is the mean energy of the middle 80% of its filled states, over all its element's atoms, and its marks are the means around their 10% and 90% points. Its count includes its share of the bonds, so a formally empty shell has one too.", "What a shell has below the lowest energy that is counted, as in the 2s bands of N, O and F, is left out, so its count can be short.", "In our tests against measurement (in arXiv:1505.05245 and arXiv:2007.11150), r²SCAN put the d states of Zn and Cd 1.6 to 3.2 eV too high.", "Energies are from the Fermi level, and states are counted down to −12 eV, or −17 for Hg 5d and Cd 4d. A shell may have gaps between its marks, so its centre is a mean and needn't be a level. Weight in a distant band can pull a mark far out, and the centre too.", "Densities of states are of both spins, and are converged to about 5%, except beside narrow peaks and in dips. Those at the Fermi level are averaged over about 0.1 eV, so beside a steep edge they take in its tail.", "The rest of the states lies in shells that aren't named, such as most elements' outer s, or in no orbital, as between the atoms. Most metals' empty p shells aren't projected on, so their neighbours' counts and shares take in part of that weight.", "These states are calculated without spin–orbit coupling, which would split Hg 5d and Se 4p."], "caution": "The crystal's structure or ground state is in some doubt; see the notes after the results.", "structure": {"cell": {"a": 6.701, "b": 7.968, "c": 6.433}, "sites": [["Hg", "4a", 0.0278, 0.141, 0], ["Cd", "4a", 0.1232, 0.5764, 0.1081], ["O", "4a", 0.0877, 0.5959, 0.4464], ["Se", "4a", 0.0694, 0.1651, 0.4222]], "relaxed_in": "r²SCAN", "starting_structure": "a calculated one from the Open Quantum Materials Database"}, "values": {"filled_shells": {"Hg 5d": {"electrons_per_atom": 9.9, "centre_eV": -6.06, "lower_mark_eV": -6.5, "upper_mark_eV": -4.6}, "Cd 4d": {"electrons_per_atom": 9.9, "centre_eV": -7.44, "lower_mark_eV": -7.8, "upper_mark_eV": -6.3}, "O 2p": {"electrons_per_atom": 5.3, "centre_eV": -2.69, "lower_mark_eV": -6.3, "upper_mark_eV": -1.0}, "Se 4p": {"electrons_per_atom": 5.0, "centre_eV": -1.9, "lower_mark_eV": -5.5, "upper_mark_eV": -0.3}}, "states_at_the_fermi_level_per_eV_per_atom": null, "mean_states_per_eV_per_atom_in_ranges_from_the_fermi_level": {"−1.5 to 0 eV": 0.67, "−0.3 to 0 eV": 0.57, "0 to 0.3 eV": 0.001, "0 to 1.5 eV": 0.014}, "shares_at_the_fermi_level_percent": {"Se 4p": 75, "O 2p": 13, "Hg 5d": 9, "Cd 4d": 1, "the rest": 3}, "states_at_the_fermi_level_per_eV_per_atom_of_its_element": null}, "ground_state": {"method": "r²SCAN", "program": "our DFT code", "energy_above_hull_meV_per_atom": 127, "magnetic_order": "none"}, "notes_on_the_results": {"notes": ["No value is given for the states at the Fermi level, since the states vary too steeply with energy there for an average to describe them.", "Within 1.5 eV of the Fermi level the density of states, per eV and atom and averaged over about 0.1 eV, is highest (0.98) at −0.70 eV. It stays above half of that from −1.28 to −0.12 eV. Unaveraged, it is under 0.002, as in a gap or a very light band, from about +0.03 to +0.28 eV.", "The remaining notes are on the crystal's structure and ground state.", "The ground state's bands, in r²SCAN, touch or overlap only slightly, and that functional can close a real gap."]}, "run_times": {"this_property": ["Our DFT code, r²SCAN single point with density of states (16 atoms, 180 k-points, 900-point k-mesh for the density of states): 1.8 min on 16 vCPUs (AMD EPYC)."]}}